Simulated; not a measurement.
{"formula": "ZnB4O7", "space_group": "Cmcm", "property": "infrared spectrum", "method": {"name": "r²SCAN, from the harmonic vibrations at Γ and the Born charges", "program": "dft", "known_error": "In our tests of r²SCAN on 200 measured infrared and Raman lines of 41 crystals, half of the frequencies were within 1.6% and nine in ten within 7%, soft ones worst, but no intensity was compared with a measurement."}, "notes": ["By symmetry, the optical modes are 10Ag + 11B1g + 7B2g + 8B3g, seen in Raman spectra alone; 8B1u + 10B2u + 9B3u, seen in infrared spectra alone; and 6Au, seen in neither.", "The lines are at their harmonic, transverse frequencies. Stability away from Γ wasn't calculated. Intensities are areas, averaged over directions and for a mole of the formula as it's written. A relative one has the largest as 100, and is null where symmetry forbids the line. Brackets give the direction of the field that is absorbed. Only the main shares of the kinetic energy are given. A line with no motion named may still stretch bonds.", "The remaining notes are on the crystal's structure and ground state.", "A real form can lie above another if it is made at high pressure or temperature. DFT can also misrank two forms, as r²SCAN puts rutile above anatase, and hcp Co above bcc.", "The gap in r²SCAN is typically 20 to 30% too narrow, by our tests."], "caution": "Some of these results are doubtful; see the notes after them.", "structure": {"cell": {"a": 10.813, "b": 6.482, "c": 5.163}, "sites": [["Zn", "4c", 0, 0.2335, 0.25], ["B", "8e", 0.2977, 0, 0], ["B", "8g", 0.1174, 0.8079, 0.25], ["O", "4c", 0, 0.9218, 0.25], ["O", "8g", 0.2202, 0.976, 0.25], ["O", "16h", 0.1279, 0.317, 0.5219]], "relaxed_in": "r²SCAN", "starting_structure": "a calculated one from the Materials Project"}, "values": {"infrared_active_lines": 27, "strongest_line_cm-1": 876, "its_intensity_km_per_mol": 1922, "total_intensity_km_per_mol": 11779, "highest_polar_longitudinal_frequency_cm-1": 1355, "lines": [{"frequency_cm-1": 148, "symmetry": "B1g", "relative_intensity": null, "raman_active": true, "kinetic_energy": "Zn 75%, O 21%"}, {"frequency_cm-1": 163, "symmetry": "B3g", "relative_intensity": null, "raman_active": true, "kinetic_energy": "Zn 88%"}, {"frequency_cm-1": 168, "symmetry": "Ag", "relative_intensity": null, "raman_active": true, "kinetic_energy": "Zn 98%"}, {"frequency_cm-1": 196, "symmetry": "B2u (∥ b)", "relative_intensity": 5, "raman_active": false, "kinetic_energy": "Zn 68%, O 24%"}, {"frequency_cm-1": 207, "symmetry": "B2g", "relative_intensity": null, "raman_active": true, "kinetic_energy": "O 86%"}, {"frequency_cm-1": 212, "symmetry": "B1u (∥ c)", "relative_intensity": 9, "raman_active": false, "kinetic_energy": "Zn 61%, O 33%"}, {"frequency_cm-1": 220, "symmetry": "B3u (∥ a)", "relative_intensity": 8, "raman_active": false, "kinetic_energy": "Zn 68%, O 25%"}, {"frequency_cm-1": 242, "symmetry": "B1g", "relative_intensity": null, "raman_active": true, "kinetic_energy": "O 73%, Zn 22%"}, {"frequency_cm-1": 287, "symmetry": "B1u (∥ c)", "relative_intensity": 0, "raman_active": false, "kinetic_energy": "O 91%"}, {"frequency_cm-1": 316, "symmetry": "Au", "relative_intensity": null, "raman_active": false, "kinetic_energy": "O 91%"}, {"frequency_cm-1": 336, "symmetry": "B3g", "relative_intensity": null, "raman_active": true, "kinetic_energy": "O 88%"}, {"frequency_cm-1": 346, "symmetry": "Ag", "relative_intensity": null, "raman_active": true, "kinetic_energy": "O 76%, B 23%"}, {"frequency_cm-1": 361, "symmetry": "B1u (∥ c)", "relative_intensity": 0, "raman_active": false, "kinetic_energy": "O 87%"}, {"frequency_cm-1": 373, "symmetry": "B1g", "relative_intensity": null, "raman_active": true, "kinetic_energy": "O 65%, B 34%"}, {"frequency_cm-1": 392, "symmetry": "B2g", "relative_intensity": null, "raman_active": true, "kinetic_energy": "O 66%, B 34%"}, {"frequency_cm-1": 403, "symmetry": "B2u (∥ b)", "relative_intensity": 0, "raman_active": false, "kinetic_energy": "O 93%"}, {"frequency_cm-1": 446, "symmetry": "B3g", "relative_intensity": null, "raman_active": true, "kinetic_energy": "O 80%"}, {"frequency_cm-1": 451, "symmetry": "B3u (∥ a)", "relative_intensity": 2, "raman_active": false, "kinetic_energy": "O 93%"}, {"frequency_cm-1": 456, "symmetry": "Au", "relative_intensity": null, "raman_active": false, "kinetic_energy": "O 90%"}, {"frequency_cm-1": 461, "symmetry": "B3g", "relative_intensity": null, "raman_active": true, "kinetic_energy": "O 96%"}, {"frequency_cm-1": 466, "symmetry": "Ag", "relative_intensity": null, "raman_active": true, "kinetic_energy": "O 79%, B 21%"}, {"frequency_cm-1": 475, "symmetry": "B1g", "relative_intensity": null, "raman_active": true, "kinetic_energy": "O 76%, B 24%"}, {"frequency_cm-1": 500, "symmetry": "B2g", "relative_intensity": null, "raman_active": true, "kinetic_energy": "O 75%, B 25%"}, {"frequency_cm-1": 521, "symmetry": "B3u (∥ a)", "relative_intensity": 0, "raman_active": false, "kinetic_energy": "O 94%"}, {"frequency_cm-1": 547, "symmetry": "B2g", "relative_intensity": null, "raman_active": true, "kinetic_energy": "O 71%, B 29%"}, {"frequency_cm-1": 548, "symmetry": "B2u (∥ b)", "relative_intensity": 1, "raman_active": false, "kinetic_energy": "O 91%"}, {"frequency_cm-1": 553, "symmetry": "Ag", "relative_intensity": null, "raman_active": true, "kinetic_energy": "O 97%"}, {"frequency_cm-1": 553, "symmetry": "Au", "relative_intensity": null, "raman_active": false, "kinetic_energy": "O 64%, B 36%"}, {"frequency_cm-1": 568, "symmetry": "B1u (∥ c)", "relative_intensity": 11, "raman_active": false, "kinetic_energy": "O 71%, B 28%"}, {"frequency_cm-1": 581, "symmetry": "B1g", "relative_intensity": null, "raman_active": true, "kinetic_energy": "B 58%, O 42%"}, {"frequency_cm-1": 619, "symmetry": "B1u (∥ c)", "relative_intensity": 24, "raman_active": false, "kinetic_energy": "B 53%, O 46%"}, {"frequency_cm-1": 635, "symmetry": "Ag", "relative_intensity": null, "raman_active": true, "kinetic_energy": "O 85%"}, {"frequency_cm-1": 643, "symmetry": "B1g", "relative_intensity": null, "raman_active": true, "kinetic_energy": "O 71%, B 29%", "motion": "stretches B–O"}, {"frequency_cm-1": 648, "symmetry": "B2u (∥ b)", "relative_intensity": 2, "raman_active": false, "kinetic_energy": "O 85%, B 15%"}, {"frequency_cm-1": 657, "symmetry": "B3g", "relative_intensity": null, "raman_active": true, "kinetic_energy": "B 66%, O 34%"}, {"frequency_cm-1": 673, "symmetry": "B3u (∥ a)", "relative_intensity": 30, "raman_active": false, "kinetic_energy": "B 53%, O 47%"}, {"frequency_cm-1": 686, "symmetry": "B2g", "relative_intensity": null, "raman_active": true, "kinetic_energy": "B 53%, O 47%", "motion": "stretches B–O"}, {"frequency_cm-1": 712, "symmetry": "B1u (∥ c)", "relative_intensity": 54, "raman_active": false, "kinetic_energy": "O 61%, B 39%", "motion": "stretches B–O"}, {"frequency_cm-1": 717, "symmetry": "Au", "relative_intensity": null, "raman_active": false, "kinetic_energy": "O 59%, B 41%", "motion": "stretches B–O"}, {"frequency_cm-1": 719, "symmetry": "B2u (∥ b)", "relative_intensity": 58, "raman_active": false, "kinetic_energy": "B 73%, O 27%", "motion": "stretches B–O"}, {"frequency_cm-1": 721, "symmetry": "Ag", "relative_intensity": null, "raman_active": true, "kinetic_energy": "O 54%, B 45%"}, {"frequency_cm-1": 723, "symmetry": "B3u (∥ a)", "relative_intensity": 3, "raman_active": false, "kinetic_energy": "O 56%, B 44%"}, {"frequency_cm-1": 740, "symmetry": "B1g", "relative_intensity": null, "raman_active": true, "kinetic_energy": "O 88%"}, {"frequency_cm-1": 745, "symmetry": "B2u (∥ b)", "relative_intensity": 5, "raman_active": false, "kinetic_energy": "O 77%, B 23%"}, {"frequency_cm-1": 768, "symmetry": "B3g", "relative_intensity": null, "raman_active": true, "kinetic_energy": "O 98%"}, {"frequency_cm-1": 791, "symmetry": "B2u (∥ b)", "relative_intensity": 26, "raman_active": false, "kinetic_energy": "O 70%, B 30%"}, {"frequency_cm-1": 800, "symmetry": "Ag", "relative_intensity": null, "raman_active": true, "kinetic_energy": "O 74%, B 26%", "motion": "stretches B–O"}, {"frequency_cm-1": 817, "symmetry": "B3u (∥ a)", "relative_intensity": 27, "raman_active": false, "kinetic_energy": "O 87%", "motion": "stretches B–O"}, {"frequency_cm-1": 876, "symmetry": "B3u (∥ a)", "relative_intensity": 100, "raman_active": false, "kinetic_energy": "O 57%, B 43%", "motion": "stretches B–O"}, {"frequency_cm-1": 896, "symmetry": "B1g", "relative_intensity": null, "raman_active": true, "kinetic_energy": "O 70%, B 30%", "motion": "stretches B–O"}, {"frequency_cm-1": 920, "symmetry": "Ag", "relative_intensity": null, "raman_active": true, "kinetic_energy": "O 69%, B 31%"}, {"frequency_cm-1": 937, "symmetry": "B3g", "relative_intensity": null, "raman_active": true, "kinetic_energy": "O 61%, B 38%", "motion": "stretches B–O"}, {"frequency_cm-1": 963, "symmetry": "Au", "relative_intensity": null, "raman_active": false, "kinetic_energy": "O 66%, B 34%", "motion": "stretches B–O"}, {"frequency_cm-1": 983, "symmetry": "B1g", "relative_intensity": null, "raman_active": true, "kinetic_energy": "B 51%, O 49%", "motion": "stretches B–O"}, {"frequency_cm-1": 1017, "symmetry": "B2g", "relative_intensity": null, "raman_active": true, "kinetic_energy": "B 54%, O 46%", "motion": "stretches B–O"}, {"frequency_cm-1": 1026, "symmetry": "B1u (∥ c)", "relative_intensity": 36, "raman_active": false, "kinetic_energy": "B 55%, O 45%", "motion": "stretches B–O"}, {"frequency_cm-1": 1034, "symmetry": "B1g", "relative_intensity": null, "raman_active": true, "kinetic_energy": "B 82%, O 18%", "motion": "stretches B–O"}, {"frequency_cm-1": 1063, "symmetry": "B2u (∥ b)", "relative_intensity": 22, "raman_active": false, "kinetic_energy": "B 83%, O 17%", "motion": "stretches B–O"}, {"frequency_cm-1": 1067, "symmetry": "B3u (∥ a)", "relative_intensity": 0, "raman_active": false, "kinetic_energy": "B 60%, O 40%", "motion": "stretches B–O"}, {"frequency_cm-1": 1067, "symmetry": "B1u (∥ c)", "relative_intensity": 71, "raman_active": false, "kinetic_energy": "B 85%, O 15%", "motion": "stretches B–O"}, {"frequency_cm-1": 1079, "symmetry": "Ag", "relative_intensity": null, "raman_active": true, "kinetic_energy": "B 79%, O 21%", "motion": "stretches B–O"}, {"frequency_cm-1": 1098, "symmetry": "B2u (∥ b)", "relative_intensity": 13, "raman_active": false, "kinetic_energy": "B 78%, O 22%", "motion": "stretches B–O"}, {"frequency_cm-1": 1120, "symmetry": "B2g", "relative_intensity": null, "raman_active": true, "kinetic_energy": "B 91%", "motion": "stretches B–O"}, {"frequency_cm-1": 1131, "symmetry": "Au", "relative_intensity": null, "raman_active": false, "kinetic_energy": "B 69%, O 31%", "motion": "stretches B–O"}, {"frequency_cm-1": 1145, "symmetry": "B2u (∥ b)", "relative_intensity": 86, "raman_active": false, "kinetic_energy": "B 57%, O 43%", "motion": "stretches B–O"}, {"frequency_cm-1": 1162, "symmetry": "B3g", "relative_intensity": null, "raman_active": true, "kinetic_energy": "B 66%, O 34%", "motion": "stretches B–O"}, {"frequency_cm-1": 1165, "symmetry": "B1g", "relative_intensity": null, "raman_active": true, "kinetic_energy": "B 71%, O 28%", "motion": "stretches B–O"}, {"frequency_cm-1": 1188, "symmetry": "Ag", "relative_intensity": null, "raman_active": true, "kinetic_energy": "B 57%, O 42%", "motion": "stretches B–O"}, {"frequency_cm-1": 1189, "symmetry": "B3u (∥ a)", "relative_intensity": 17, "raman_active": false, "kinetic_energy": "O 51%, B 49%", "motion": "stretches B–O"}]}, "ground_state": {"method": "r²SCAN", "program": "dft", "energy_above_hull_meV_per_atom": 22, "magnetic_order": "none"}, "notes_on_the_results": {"notes": ["The second strongest line, at 1145 cm⁻¹, is 86% as strong as the strongest, so a small error could make them change places.", "The Born charges, as means over directions and each element's atoms, are 2.35 for Zn, 2.55 for B and −1.79 for O.", "The remaining notes are on the crystal's structure and ground state.", "The crystal lies 22 meV per atom above another structure of this formula, one from the Materials Project in space group Pbca."]}, "run_times": {"this_property": ["r²SCAN DFPT Γ-point phonons, permittivity and Born charges with their ground state (24 atoms, 75 k-points, 75-point k-mesh for the density and further k-points of its own for the field's response): 24 s on 16 vCPUs (AMD EPYC)."]}}